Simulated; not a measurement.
{"formula": "K2Cu3(SeO3)4", "space_group": "P-1", "property": "surface energy and band edges", "of": {"face": "(0 0 1)", "termination": "Se, with 2 O at 0.19 Å beneath it as cut"}, "method": {"name": "r²SCAN on a slab, with HSE06 for the band edges that are marked so", "program": "dft", "known_error": "Magnets with a gap are untested, and on ten faces of other crystals ionisation energies were on average 0.8 eV too low in r²SCAN and 0.4 eV off in HSE06, and up to 1.7 and 1.1 too low."}, "notes": ["The slab was started in the crystal's magnetic order, and no other was tried at the face.", "The band edges are the crystal's own, and leave out the face's states in the gap.", "The moments are sizes, for each element's outermost atoms, however deep those lie. Each is within a sphere whose radius is about 0.4 of its atom's shortest bond, so a change in that bond at the face changes the value by that alone.", "The cut breaks 10.2 K–O (2.88 to 2.98 Å) bonds per nm², for the two new faces together.", "The slab's atoms weren't shaken in DFT, so any distortion that orders the orbitals at the face may have been missed. In our tests with a U on six faces whose ions have a choice of orbitals, shaking lowered two surface energies, by 12 and 23%.", "The slab is bare and stoichiometric. A learned potential (PET-OMat) chose its cut and starting positions, from which r²SCAN relaxed it, with its middle held. A reconstruction may have been missed.", "The remaining notes are on the crystal's structure and ground state.", "r²SCAN can choose the wrong magnetic order, or give one to a crystal that really has none."], "caution": "Some of these results are doubtful; see the notes after them.", "values": {"surface_energy_J_per_m2": 0.11, "ionisation_energy_eV": 6.09, "electron_affinity_eV": 4.93, "ionisation_energy_hse06_eV": 7.52, "electron_affinity_hse06_eV": 3.92, "gap_at_face_eV": 1.01, "filled_surface_states_above_valence_top_eV": 0.15, "tensile_surface_stress_averaged_over_directions_N_per_m": -0.1, "outer_atoms_move_out_from_slab_middle_A": {"Se": -0.02}, "moment_within_spheres_of_topmost_atoms_μB": {"Cu": 0.64}, "their_moment_within_spheres_in_the_crystal_μB": {"Cu": 0.64}}, "structure": {"cell": {"a": 5.435, "b": 7.232, "c": 8.376, "alpha": 96.68, "beta": 108.44, "gamma": 92.81}, "sites": [["K", "2i", 0.1483, 0.5804, 0.2894], ["Cu", "1a", 0, 0, 0], ["Cu", "2i", 0.3971, 0.7424, 0.776], ["Se", "2i", 0.1983, 0.1352, 0.4186], ["Se", "2i", 0.427, 0.1885, 0.8728], ["O", "2i", 0.0508, 0.7245, 0.6101], ["O", "2i", 0.1148, 0.9707, 0.2421], ["O", "2i", 0.2714, 0.2128, 0.0308], ["O", "2i", 0.272, 0.7606, 0.9705], ["O", "2i", 0.3751, 0.3769, 0.7773], ["O", "2i", 0.4426, 0.2785, 0.3986]], "relaxed_in": "r²SCAN", "starting_structure": "a calculated one from the Materials Project", "slab": {"atoms": 126, "thickness_A": 23.6, "surface_cell": {"a": 8.83, "b": 9.26, "gamma": 73.8}}}, "ground_state": {"method": "r²SCAN", "program": "dft", "energy_above_hull_meV_per_atom": 0, "magnetic_order": "antiferromagnetic"}, "notes_on_the_results": {"notes": ["The face is weakly bound and r²SCAN lacks long-range dispersion forces, so its surface energy may be too low.", "The remaining notes are on the crystal's structure and ground state.", "Without a U, the gap in r²SCAN of a compound with moments on an open d shell can be several times too narrow."]}, "run_times": {"this_property": ["The learned potential PET-OMat, first guess at the structure, which DFT may not use (42 atoms): 8 s on 4 vCPUs (AMD EPYC).", "The learned potential PET-OMat, screening and relaxations of candidate slabs, 4 runs: from 4.3 min (at most 96 atoms, 1 face) to 14 min (at most 199 atoms, 9 faces) on 16 vCPUs, summing to 28 min.", "r²SCAN relaxation in a fixed cell, 6 runs (4 k-points, spin-polarised, cell with vacuum): from 71 s (84 atoms, 7 steps) to 5.0 min (126 atoms, 7 steps) on 16 vCPUs, summing to 15 min.", "r²SCAN single point, 12 runs (spin-polarised): from 19 s (42 atoms, 24 k-points) to 2.9 min (126 atoms, 9 k-points, cell with vacuum) on 16 vCPUs, summing to 13 min.", "r²SCAN single point with band energies, 4 runs (spin-polarised): from 13 s (42 atoms, 18 k-points, bands at 1 k-point) to 6.2 min (126 atoms, 9 k-points, bands at 17 k-points, cell with vacuum) on 16 vCPUs, summing to 15 min.", "HSE06 single point with band energies (42 atoms, 18 k-points, bands at 2 k-points, spin-polarised): 74 s on 32 vCPUs (AMD EPYC).", "HSE06 single point, 3 runs (84 atoms, 4 k-points, spin-polarised, cell with vacuum): 6.9 to 11 min each on 16 vCPUs, summing to 26 min.", "Together these used 27 vCPU-hours.", "These runs were for 3 cuts of its faces together."]}}